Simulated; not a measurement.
{"formula": "NaAgSe", "space_group": "P4/nmm", "property": "relaxed structure and formation energy", "method": {"name": "r²SCAN", "program": "dft", "known_error": "On compounds other than oxides and halides in our tests, it missed measured formation enthalpies by 0.06 eV per atom and volumes by 1.6% on average. Its competing phases and elements may have used any of our builds. Put on one zero, their energies agreed within 0.13 meV per atom in nine of ten, but about one magnetic run in fifty ended in another state."}, "notes": ["A learned potential took the relaxation's first steps, and DFT finished it. No distortion of lower symmetry was looked for, except any that an order of spins or orbitals brings, so the crystal may be unstable against one.", "The hull is built from a list of measured and predicted phases of these elements, in the same method. Most of those were relaxed by a learned potential and then loosely by DFT, which in a few left the potential's cell as it was.", "In our tests the cohesive energies of 22 transition metals missed by 0.4 eV per atom on average, and a compound carries its elements' errors in proportion.", "The formation energy is relative to bcc Na, fcc Ag and trigonal Se.", "r²SCAN puts Cu's and Ag's filled d levels too high, so such a compound's gap is typically 0.6 to 1.1 eV too narrow, and can close."], "caution": "Some of these results are doubtful; see the notes after them.", "structure": {"origin_choice": 2, "cell": {"a": 4.223, "c": 7.296}, "sites": [["Na", "2c", 0.25, 0.25, 0.3425], ["Ag", "2a", 0.75, 0.25, 0], ["Se", "2c", 0.25, 0.25, 0.7486]], "relaxed_in": "r²SCAN", "before_relaxation": {"source": "a calculated one, made by putting other elements into a structure from the Materials Project or the Crystallography Open Database and relaxing it with the learned potential PET-OMat", "space_group": "P4/nmm", "origin_choice": 2, "cell": {"a": 4.289, "c": 7.297}, "sites": [["Na", "2c", 0.25, 0.25, 0.3391], ["Ag", "2a", 0.75, 0.25, 0], ["Se", "2c", 0.25, 0.25, 0.7501]]}}, "values": {"formation_energy_eV_per_atom": -0.747, "energy_above_hull_meV_per_atom": 0, "cohesive_energy_eV_per_atom": 2.9, "band_gap_eV": 0.55, "gap_is_direct": true, "least_direct_gap_eV": 0.55, "density_g_per_cm3": 5.36, "volume_Å3_per_atom": 21.69, "magnetic_order": "none", "dimensions_of_bonding": 3, "is_polar": false, "nearest_neighbours_Å": {"Ag–Se": 2.8, "Na–Se": 2.96}, "neighbours": {"Na": "5 Se (1 at 2.96 and 4 at 3.06 Å) and 4 Ag at 3.27 Å", "Ag": "4 Se at 2.80 Å, 4 Ag at 2.99 Å and 4 Na at 3.27 Å [AgSe₄ tetrahedron, angles 98 to 115°]", "Se": "4 Ag at 2.80 Å and 5 Na (1 at 2.96 and 4 at 3.06 Å)"}, "shortest_distances_of_other_pairs_Å": {"Na–Na": 3.77}, "lowest_mixture_of_other_formulas": [{"formula": "NaAg3Se2", "space_group": "Fd-3m", "share_of_atoms": 0.5, "formation_energy_eV_per_atom": -0.454, "structure_is_by_analogy": true}, {"formula": "Na3AgSe2", "space_group": "Ibam", "share_of_atoms": 0.5, "formation_energy_eV_per_atom": -1.0, "structure_is_by_analogy": true}], "energy_above_that_mixture_meV_per_atom": -20}, "notes_on_the_results": {"notes": ["With a gap as narrow as this crystal's, r²SCAN can put the wrong valley lowest, as it does in Ge.", "Through its 5 Se, Na shares edges with 8 Na and 4 Ag, and corners with 4 Na (Na–Se–Na 155°) and 12 Ag. Through its 4 Se, Ag shares edges with 4 Na and 4 Ag, and corners with 12 Na and 4 Ag (Ag–Se–Ag 98°).", "Another structure of this formula, one from OQMD in space group Pnma, lies 2 meV per atom below the crystal, which counts as a tie, and its volume is about 2% smaller.", "The relaxed crystal is itself among the listed phases, one built by analogy with a form of KAgSe.", "No moments survive from a start with parallel spins.", "The band gap is direct, at Γ."]}, "run_times": {"relaxation_and_ground_state": ["The learned potential PET-MAD, first guess at the structure, which DFT may not use (6 atoms): 12 s on 4 vCPUs (AMD EPYC).", "r²SCAN single point, 3 runs (6 atoms): from 12 s (294 k-points) to 16 s (512 k-points) on 4 vCPUs (Intel Xeon), summing to 42 s.", "r²SCAN relaxation (6 atoms, 128 k-points, 5 steps): 17 s on 4 vCPUs (Intel Xeon).", "r²SCAN single point with band energies, 2 runs (6 atoms, 192 k-points): 10 s (bands at 3 k-points) and 16 s (bands at 108 k-points) on 4 vCPUs (Intel Xeon).", "Together these used 6.5 vCPU-minutes."]}}